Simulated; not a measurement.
{"material": "amorphous SiO₂/largely crystalline HfO₂ with an oxide layer of 50% Cs and 50% Tl", "family": "dipole layers between amorphous silica and largely crystalline hafnia", "design": {"dopant": "Tl", "codopant": "Cs", "share": 50}, "added_cations_1e14_per_cm2": {"Cs": 3.63, "Tl": 3.63}, "method": "Learned potentials made this structure. NEP89 quenched the two films, and PET-MAD relaxed them, and then, with every mass set to 25 u, melted the middle of the stack at 5000 K, held it at 3200 K for 4.5 ps, cooled it to 1400 K in 9 ps and then to 100 K, and relaxed it. r²SCAN at 500 eV (PAW, Γ point, dipole correction) then relaxed it for up to 12 steps, towards 0.12 eV/Å. Atoms tagged 0 stayed where the potentials put them, and those tagged 2 moved as one body. The undoped stacks' and crystalline oxides' values were calculated beforehand in the DFT code, with the same PAW files. A threshold shift is the vacuum step of a blank, which is the same stack with a layer of HfO₂, less this stack's.", "check_against_measurements": "This method missed its check: for six elements, differences between mean shifts were 0.32 V off, where 0.25 was allowed and predicting no change gives 0.44. That supports a large change's direction, and not its size. The other quantities are unchecked. No measured shift was compared for Cs. No measured shift was compared for Tl.", "limits": "There is no silicon channel, gate metal or fixed charge, and the layer was put at the interface by hand. The potentials have no explicit long-range electrostatics. PET-MAD's energies favour large dipoles more than r²SCAN's do, so it probably exaggerates differences between layers. The slab's free faces can set its gap. The melt's height is fixed by an assumed volume for each oxide, which the added thickness mostly repeats.", "note": "This is one small glass. Its step scatters from glass to glass by 0.6 to 1.2 V, depending on the layer, so only the mean of many is a prediction. A state's shares are as the DFT code divides it among the atoms, and another division would give other shares.", "zero_of_the_shifts": "The blank only adds HfO₂ to HfO₂, which should shift nothing, yet its vacuum step lies 0.26 ± 0.05 V from that of the stack with no layer, for an unknown cause. So the zero of these shifts is unsure by about that much, and those from the blank were mostly more negative than the measured ones.", "threshold_shift_of_all_cells_V": {"mean": -1.722, "standard_error": 0.103, "cells": 122, "mean_from_the_stack_with_no_layer": -1.457}, "r2SCAN": {"vacuum_step_hafnia_less_silica_eV": -0.614, "slab_gap_eV": 3.296, "highest_filled_state_shares": {"O": 0.6, "Si": 0.0, "Hf": 0.05, "Tl": 0.35, "Cs": 0.01}, "lowest_empty_state_shares": {"O": 0.24, "Si": 0.01, "Hf": 0.07, "Tl": 0.56, "Cs": 0.13}, "threshold_shift_V": -1.03, "largest_force_left_eV_per_angstrom": 0.064, "dopants": {"Cs": {"effective_coordination_number": 4.66, "oxygen_bond_angstrom": 3.076, "share_of_its_oxygens_on_Si": 0.6, "share_of_its_oxygens_on_Hf": 0.4}, "Tl": {"effective_coordination_number": 3.06, "oxygen_bond_angstrom": 2.514, "share_of_its_oxygens_on_Si": 0.18, "share_of_its_oxygens_on_Hf": 0.82}}, "Si_O_Si_bridges": 47, "oxygens_on_one_Si": 3, "O_O_bonds": 0}, "structure_from_the_learned_potentials": {"cell_angstrom": [10.5, 10.5, 30.0], "elements": "O O O O O O Si Si Si O O O Si O Si Si Si Si O O O O O Si O O O Si O O Si O O O Si O O O Si O O Si O O O O O Si Si O Si O O O O O Si O O Si O Si O Si Si Si O O Si O O O O Hf Hf O Hf Hf O O Hf O O O Hf O O O O O O O Hf O Hf O O O O O Hf Hf O O O Hf Hf Hf O Hf O Hf O O O Hf O Hf O O O O O Hf O O O O O Hf O O Hf O Hf O O O Hf O O Hf Hf O Tl Tl O O O Cs O Tl Cs Cs Cs Tl", "tags": "110011000000110100011000011101011011011011000001000010111000010101010111122221121222212121222121212221222112111121121212212111122212111111112212111111111111", "positions_angstrom": [[9.32, 5.699, 10.099], [3.396, 5.307, 10.881], [2.245, 6.961, 6.072], [9.739, 0.756, 5.285], [1.016, 1.144, 11.29], [7.421, 10.308, 9.938], [4.377, 3.445, 6.853], [8.325, 4.834, 6.634], [2.793, 5.748, 7.0], [3.972, 4.904, 6.221], [1.731, 2.239, 8.924], [9.006, 8.667, 5.613], [4.797, 10.46, 12.321], [3.318, 9.798, 12.449], [6.05, 4.673, 8.862], [8.218, 0.943, 10.822], [5.438, 9.182, 6.69], [8.047, 7.608, 6.41], [8.058, 1.578, 7.056], [2.697, 2.928, 11.192], [3.299, 7.809, 10.668], [2.16, 9.079, 7.823], [0.265, 2.458, 6.862], [9.608, 6.411, 8.645], [4.755, 3.789, 8.414], [7.32, 4.107, 9.731], [2.758, 7.337, 13.303], [0.338, 10.189, 11.306], [3.973, 8.956, 6.014], [8.863, 2.196, 10.05], [6.451, 1.424, 6.934], [7.157, 1.605, 11.876], [3.806, 3.932, 13.257], [10.213, 9.863, 7.493], [8.911, 3.945, 10.403], [0.146, 3.668, 10.67], [1.187, 9.284, 5.415], [5.466, 6.066, 9.594], [4.758, 2.772, 13.969], [9.506, 5.06, 7.746], [8.226, 4.004, 11.977], [3.848, 3.951, 11.616], [5.422, 9.258, 8.333], [1.712, 4.614, 7.472], [3.032, 2.526, 6.74], [6.487, 8.022, 6.283], [5.645, 2.652, 6.222], [3.86, 6.481, 9.856], [9.346, 2.083, 6.196], [3.34, 6.514, 8.313], [2.411, 8.58, 6.287], [6.914, 4.845, 7.481], [5.843, 9.448, 12.973], [8.411, 7.38, 8.019], [0.384, 9.584, 9.841], [9.274, 10.491, 11.688], [1.302, 2.527, 10.469], [0.404, 7.352, 8.416], [8.251, 6.157, 5.697], [1.647, 2.975, 7.494], [6.047, 0.08, 6.13], [2.602, 8.381, 12.115], [5.942, 1.275, 8.467], [6.807, 3.179, 12.143], [10.173, 9.781, 5.872], [5.876, 10.454, 9.379], [8.738, 3.546, 5.712], [4.956, 0.144, 10.682], [0.667, 8.96, 8.436], [5.419, 3.587, 11.32], [1.02, 8.962, 12.128], [10.114, 2.359, 15.664], [5.503, 9.346, 21.015], [2.039, 4.341, 23.182], [9.036, 4.335, 23.188], [0.287, 0.2, 22.89], [0.292, 6.925, 24.284], [7.258, 8.068, 20.464], [2.915, 7.036, 19.363], [7.29, 5.45, 22.903], [9.1, 0.072, 19.19], [7.29, 0.201, 22.897], [5.541, 5.781, 24.715], [0.271, 2.922, 22.699], [3.788, 1.672, 24.283], [5.454, 6.888, 20.5], [2.037, 0.532, 24.7], [5.639, 1.623, 20.273], [5.536, 2.969, 24.668], [2.012, 9.049, 21.057], [2.047, 8.225, 24.646], [3.806, 8.174, 22.695], [0.283, 1.673, 24.282], [5.617, 4.078, 21.095], [3.797, 6.927, 24.283], [4.35, 2.734, 15.502], [9.043, 8.222, 24.66], [0.334, 6.475, 19.264], [2.043, 5.785, 24.706], [2.031, 2.972, 24.649], [5.542, 9.587, 23.179], [0.141, 8.107, 20.526], [9.039, 0.527, 24.708], [3.792, 0.201, 22.889], [5.547, 8.223, 24.658], [7.281, 2.666, 20.686], [9.73, 2.804, 17.472], [5.542, 4.336, 23.191], [3.893, 4.442, 19.322], [3.914, 2.694, 20.465], [1.955, 4.18, 21.023], [5.821, 5.273, 19.302], [5.534, 0.526, 24.706], [9.134, 4.723, 17.414], [7.354, 3.936, 19.178], [7.286, 1.673, 24.29], [0.246, 1.401, 18.748], [9.038, 9.586, 23.181], [4.616, 1.378, 13.147], [9.045, 5.779, 24.712], [3.796, 2.922, 22.702], [10.487, 9.174, 18.848], [3.794, 5.449, 22.898], [3.914, 3.741, 17.206], [8.999, 1.548, 20.627], [3.728, 2.179, 18.41], [8.964, 6.917, 20.828], [9.03, 2.97, 24.666], [7.284, 2.92, 22.705], [2.04, 9.591, 23.175], [9.062, 9.421, 21.036], [0.288, 5.448, 22.897], [3.876, 8.199, 20.668], [8.279, 1.415, 17.798], [0.422, 2.561, 20.598], [9.079, 4.099, 21.08], [0.286, 3.882, 19.084], [7.487, 9.357, 18.94], [1.968, 5.257, 19.228], [7.411, 6.545, 18.956], [0.286, 8.172, 22.698], [7.294, 6.927, 24.29], [9.072, 5.325, 19.412], [7.296, 8.171, 22.7], [2.298, 0.111, 18.688], [5.798, 0.428, 17.889], [6.327, 3.262, 13.716], [2.199, 1.603, 20.668], [5.387, 5.047, 17.339], [7.514, 7.643, 11.393], [2.245, 4.79, 17.256], [4.674, 7.994, 14.492], [0.733, 4.216, 13.756], [7.65, 6.771, 16.164], [1.441, 7.636, 16.479], [8.374, 0.917, 15.022]]}, "structure_after_r2SCAN": {"cell_angstrom": [10.5, 10.5, 30.0], "elements": "O O O O O O Si Si Si O O O Si O Si Si Si Si O O O O O Si O O O Si O O Si O O O Si O O O Si O O Si O O O O O Si Si O Si O O O O O Si O O Si O Si O Si Si Si O O Si O O O O Hf Hf O Hf Hf O O Hf O O O Hf O O O O O O O Hf O Hf O O O O O Hf Hf O O O Hf Hf Hf O Hf O Hf O O O Hf O Hf O O O O O Hf O O O O O Hf O O Hf O Hf O O O Hf O O Hf Hf O Tl Tl O O O Cs O Tl Cs Cs Cs Tl", "tags": "110011000000110100011000011101011011011011000001000010111000010101010111122221121222212121222121212221222112111121121212212111122212111111112212111111111111", "positions_angstrom": [[9.32, 5.7, 10.094], [3.416, 5.312, 10.877], [2.245, 6.961, 6.072], [9.739, 0.756, 5.285], [1.031, 1.15, 11.294], [7.456, 10.305, 9.898], [4.377, 3.445, 6.853], [8.325, 4.834, 6.634], [2.793, 5.748, 7.0], [3.972, 4.904, 6.221], [1.731, 2.239, 8.924], [9.006, 8.667, 5.613], [4.812, 10.444, 12.288], [3.33, 9.802, 12.434], [6.05, 4.673, 8.862], [8.245, 0.944, 10.79], [5.438, 9.182, 6.69], [8.047, 7.608, 6.41], [8.058, 1.578, 7.056], [2.708, 2.94, 11.185], [3.307, 7.81, 10.666], [2.16, 9.079, 7.823], [0.265, 2.458, 6.862], [9.608, 6.411, 8.645], [4.755, 3.789, 8.414], [7.33, 4.098, 9.716], [2.807, 7.35, 13.323], [0.364, 10.19, 11.306], [3.973, 8.956, 6.014], [8.888, 2.202, 10.02], [6.451, 1.424, 6.934], [7.17, 1.604, 11.825], [3.844, 3.925, 13.244], [10.213, 9.863, 7.493], [8.923, 3.948, 10.398], [0.155, 3.673, 10.664], [1.187, 9.284, 5.415], [5.474, 6.071, 9.582], [4.788, 2.731, 13.909], [9.506, 5.06, 7.746], [8.237, 4.007, 11.966], [3.867, 3.951, 11.604], [5.422, 9.258, 8.333], [1.712, 4.614, 7.472], [3.032, 2.526, 6.74], [6.487, 8.022, 6.283], [5.645, 2.652, 6.222], [3.869, 6.488, 9.855], [9.346, 2.083, 6.196], [3.34, 6.514, 8.313], [2.411, 8.58, 6.287], [6.914, 4.845, 7.481], [5.852, 9.461, 12.985], [8.411, 7.38, 8.019], [0.411, 9.594, 9.835], [9.293, 10.494, 11.66], [1.312, 2.531, 10.472], [0.404, 7.352, 8.416], [8.251, 6.157, 5.697], [1.647, 2.975, 7.494], [6.047, 0.08, 6.13], [2.623, 8.374, 12.128], [5.942, 1.275, 8.467], [6.824, 3.17, 12.107], [10.173, 9.781, 5.872], [5.905, 10.444, 9.364], [8.738, 3.546, 5.712], [4.983, 0.097, 10.657], [0.667, 8.96, 8.436], [5.439, 3.61, 11.287], [1.036, 8.959, 12.129], [10.426, 2.159, 15.579], [5.617, 9.096, 20.903], [2.156, 4.085, 23.081], [9.154, 4.078, 23.088], [0.405, -0.057, 22.79], [0.41, 6.668, 24.183], [7.361, 7.836, 20.333], [3.099, 6.747, 19.259], [7.408, 5.194, 22.803], [9.223, -0.16, 19.073], [7.408, -0.056, 22.797], [5.659, 5.524, 24.614], [0.389, 2.665, 22.599], [3.906, 1.415, 24.182], [5.593, 6.635, 20.415], [2.155, 0.275, 24.6], [5.792, 1.385, 20.158], [5.653, 2.713, 24.567], [2.128, 8.78, 20.944], [2.165, 7.968, 24.546], [3.924, 7.917, 22.594], [0.401, 1.416, 24.182], [5.756, 3.84, 20.984], [3.915, 6.67, 24.182], [4.384, 2.556, 15.422], [9.16, 7.965, 24.56], [0.48, 6.242, 19.215], [2.161, 5.528, 24.606], [2.148, 2.715, 24.549], [5.66, 9.33, 23.078], [0.249, 7.881, 20.436], [9.156, 0.27, 24.607], [3.909, -0.056, 22.788], [5.665, 7.966, 24.557], [7.413, 2.46, 20.585], [9.94, 2.583, 17.378], [5.659, 4.079, 23.09], [4.001, 4.157, 19.243], [4.051, 2.411, 20.378], [2.065, 3.922, 20.938], [5.934, 5.034, 19.2], [5.651, 0.27, 24.605], [9.328, 4.501, 17.274], [7.485, 3.712, 19.04], [7.404, 1.416, 24.19], [0.416, 1.166, 18.656], [9.156, 9.329, 23.08], [4.637, 1.396, 13.02], [9.163, 5.523, 24.611], [3.914, 2.666, 22.601], [10.597, 8.934, 18.737], [3.912, 5.192, 22.798], [3.958, 3.47, 17.163], [9.113, 1.328, 20.482], [3.83, 1.884, 18.33], [9.058, 6.691, 20.69], [9.147, 2.713, 24.565], [7.402, 2.663, 22.604], [2.158, 9.334, 23.074], [9.188, 9.194, 20.927], [0.406, 5.191, 22.797], [4.004, 7.941, 20.569], [8.501, 1.153, 17.574], [0.564, 2.311, 20.513], [9.166, 3.885, 20.976], [0.391, 3.652, 19.019], [7.583, 9.181, 18.851], [2.088, 5.009, 19.165], [7.506, 6.316, 18.796], [0.404, 7.916, 22.597], [7.412, 6.67, 24.189], [9.178, 5.114, 19.296], [7.414, 7.914, 22.599], [2.44, -0.19, 18.6], [5.952, 0.216, 17.727], [6.345, 3.263, 13.679], [2.328, 1.342, 20.586], [5.452, 4.754, 17.25], [7.508, 7.648, 11.446], [2.296, 4.512, 17.195], [4.617, 8.256, 14.658], [0.858, 4.195, 13.804], [7.461, 5.63, 15.609], [1.261, 7.34, 16.457], [8.947, 0.44, 15.063]]}, "run_times": ["melt and quench of 2 cells with the learned potential PET-MAD, 64 runs (156 atoms): 1,880 to 4,487 s each on 4 vCPUs (AMD EPYC, Intel Xeon).", "r²SCAN relaxation, 124 runs (156 atoms): 123 to 1,184 s each on 16 vCPUs (AMD EPYC, Intel Xeon).", "HSE06 single point, 4 runs (156 atoms): 455 to 1,571 s each on 16 vCPUs (AMD EPYC, Intel Xeon)."]}